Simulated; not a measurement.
{"formula": "Ag3BiSe3", "space_group": "R-3", "property": "spin–orbit splittings at the band edges", "method": {"name": "r²SCAN with spin–orbit coupling", "program": "dft", "known_error": "In our tests on 11 semiconductors with no atom heavier than tellurium, r²SCAN's split-off energies were typically 5% under the measured ones (in Carrier and Wei, arXiv:cond-mat/0403409), while its gaps are usually too narrow, and its spin splittings have had only one test against measurement (Sakano et al., arXiv:1205.3005)."}, "notes": ["The bands, and so the gap, were made self-consistent with spin–orbit coupling, with no atom moved.", "The crystal has an inversion, which with time reversal keeps every level twofold, so no band's spins are split.", "Coordinates of k are in the reciprocal axes of the conventional cell.", "The remaining notes are on the crystal's structure and ground state.", "r²SCAN+rVV10 puts Cu's and Ag's filled d levels too high, so such a compound's gap is typically 0.6 to 1.1 eV too narrow, and can close.", "With spin–orbit coupling a gap in r²SCAN+rVV10 is usually too narrow, so it needn't be nearer the real one than the gap without."], "structure": {"cell": {"a": 7.379, "c": 21.34}, "sites": [["Ag", "18f", 0.0136, 0.3681, 0.3679], ["Bi", "6c", 0, 0, 0.1676], ["Se", "18f", -0.0119, 0.333, 0.9066]], "relaxed_in": "r²SCAN+rVV10", "starting_structure": "a calculated one from the Alexandria database"}, "values": {"r²SCAN_gap_without_the_coupling_eV": 1.11, "r²SCAN_gap_with_the_coupling_eV": 0.77, "valence_top_at": "near k = (0, 0.19, 0.69)", "conduction_bottom_at": "near k = (0, 0, 0.56)", "valence_spin_splitting_meV": 0, "valence_spin_splitting_coefficient_α_eV_Å": 0, "conduction_spin_splitting_meV": 0, "conduction_spin_splitting_coefficient_α_eV_Å": 0}, "ground_state": {"method": "r²SCAN+rVV10", "program": "dft", "energy_above_hull_meV_per_atom": 55, "magnetic_order": "none"}, "notes_on_the_results": {"notes": ["Without the coupling, neither edge is a threefold level that lies clear of the other bands, so no split-off energy is given.", "The remaining notes are on the crystal's structure and ground state.", "Another structure of this formula, one built by analogy in space group R3c, lies 9 meV per atom below the crystal."]}, "run_times": {"this_property": ["r²SCAN single point, 2 runs (14 atoms): 9 s (3×3×3 k-mesh) and 21 s (5×5×5 k-mesh) on 4 vCPUs (AMD EPYC).", "r²SCAN single point with band energies, 3 runs (14 atoms, 3×3×3 k-mesh): from 11 s (bands at 52 k-points) to 19 s (bands at 74 k-points) on 16 vCPUs (AMD EPYC), summing to 41 s.", "r²SCAN+SOC single point with band energies (14 atoms, 3×3×3 k-mesh, with a search for the band edges over many further k-points): 16 s on 16 vCPUs (AMD EPYC).", "Together these used 17 vCPU-minutes."]}}